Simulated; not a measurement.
{"formula": "C18H12Cl2N2O4", "space_group": "P-1", "property": "electric field gradients and quadrupole couplings", "method": {"name": "r²SCAN+rVV10", "program": "dft", "known_error": "In our tests on 74 crystals, 83 quadrupole couplings of various elements lay typically 10% from the measured ones, and within 25% four times in five, though small ones can be far off."}, "notes": ["The gradients are for atoms at rest. Vzz is the tensor's principal value of largest size. A coupling is the size of eQVzz/h, for the isotope's tabulated quadrupole moment Q (Stone, IAEA, INDC(NDS)-0833, 2021). A site's number counts its element's sites in the structure's order.", "Our tests had no ²H, and no ¹⁴N in a molecule. Where water or a CH₃, NH₃ or NH₄ group turns, a measured coupling is an average, and can be far smaller."], "caution": "Some of these results are doubtful; see the notes after them.", "values": {"sites": {"C1": {"Vzz_1e21_V_per_m2": 3.25, "asymmetry": 0.65}, "C2": {"Vzz_1e21_V_per_m2": -2.9, "asymmetry": 0.8}, "C3": {"Vzz_1e21_V_per_m2": -3.37, "asymmetry": 0.83}, "C4": {"Vzz_1e21_V_per_m2": 3.56, "asymmetry": 0.31}, "C5": {"Vzz_1e21_V_per_m2": 4.63, "asymmetry": 0.06}, "C6": {"Vzz_1e21_V_per_m2": 3.05, "asymmetry": 0.24}, "C7": {"Vzz_1e21_V_per_m2": 3.54, "asymmetry": 0.41}, "C8": {"Vzz_1e21_V_per_m2": 4.05, "asymmetry": 0.04}, "C9": {"Vzz_1e21_V_per_m2": 3.53, "asymmetry": 0.31}, "H1": {"Vzz_1e21_V_per_m2": 2.0, "asymmetry": 0.16, "isotope": "2H", "quadrupole_coupling_size_MHz": 0.138, "highest_NQR_line_MHz": 0.109}, "H2": {"Vzz_1e21_V_per_m2": 2.69, "asymmetry": 0.11, "isotope": "2H", "quadrupole_coupling_size_MHz": 0.186, "highest_NQR_line_MHz": 0.144}, "H3": {"Vzz_1e21_V_per_m2": 2.84, "asymmetry": 0.05, "isotope": "2H", "quadrupole_coupling_size_MHz": 0.196, "highest_NQR_line_MHz": 0.15}, "H4": {"Vzz_1e21_V_per_m2": 2.86, "asymmetry": 0.03, "isotope": "2H", "quadrupole_coupling_size_MHz": 0.197, "highest_NQR_line_MHz": 0.15}, "H5": {"Vzz_1e21_V_per_m2": 2.75, "asymmetry": 0.07, "isotope": "2H", "quadrupole_coupling_size_MHz": 0.19, "highest_NQR_line_MHz": 0.146}, "H6": {"Vzz_1e21_V_per_m2": 2.7, "asymmetry": 0.07, "isotope": "2H", "quadrupole_coupling_size_MHz": 0.187, "highest_NQR_line_MHz": 0.143}, "O1": {"Vzz_1e21_V_per_m2": -15.4, "asymmetry": 0.18, "isotope": "17O", "quadrupole_coupling_size_MHz": 9.55, "highest_NQR_line_MHz": 2.85}, "O2": {"Vzz_1e21_V_per_m2": -13.8, "asymmetry": 0.36, "isotope": "17O", "quadrupole_coupling_size_MHz": 8.55, "highest_NQR_line_MHz": 2.5}, "N": {"Vzz_1e21_V_per_m2": 2.34, "asymmetry": 0.67, "isotope": "14N", "quadrupole_coupling_size_MHz": 1.15, "highest_NQR_line_MHz": 1.06}, "Cl": {"Vzz_1e21_V_per_m2": 34.2, "asymmetry": 0.09, "Vzz_axis": "towards a neighbouring C", "isotope": "35Cl", "quadrupole_coupling_size_MHz": 67.5, "highest_NQR_line_MHz": 33.8}}}, "structure": {"cell": {"a": 3.741, "b": 9.692, "c": 11.175, "alpha": 111.87, "beta": 92.17, "gamma": 97.51}, "sites": [["C", "2i", 0.0098, 0.0361, 0.0645], ["C", "2i", 0.1718, 0.1919, 0.1303], ["C", "2i", 0.2673, 0.399, 0.3314], ["C", "2i", 0.2652, 0.8605, 0.4875], ["C", "2i", 0.3227, 0.8953, 0.3777], ["C", "2i", 0.377, 0.278, 0.0736], ["C", "2i", 0.4567, 0.9746, 0.6182], ["C", "2i", 0.4747, 0.5747, 0.8516], ["C", "2i", 0.4745, 0.4877, 0.2797], ["H", "2i", 0.0473, 0.8063, 0.7022], ["H", "2i", 0.0983, 0.0191, 0.8734], ["H", "2i", 0.207, 0.4358, 0.4313], ["H", "2i", 0.3125, 0.5074, 0.8944], ["H", "2i", 0.4245, 0.2278, 0.9724], ["H", "2i", 0.4022, 0.3987, 0.6595], ["O", "2i", 0.0746, 0.7466, 0.4898], ["O", "2i", 0.4011, 0.9417, 0.7146], ["N", "2i", 0.1235, 0.2572, 0.2573], ["Cl", "2i", 0.1137, 0.7695, 0.2273]], "relaxed_in": "r²SCAN+rVV10", "starting_structure": "a measured one from the Crystallography Open Database"}, "ground_state": {"method": "r²SCAN+rVV10", "program": "dft", "energy_above_hull_meV_per_atom": 308, "magnetic_order": "none"}, "notes_on_the_results": {"notes": ["By Löwdin's projections, Cl's p orbital along the axis of Vzz holds 1.31 electrons, and the two across it 1.94 each on average. These counts move charge from anions to cations, so they compare only between sites with like neighbours, and to about 0.03 electron. In our tests such counts followed large changes of a gradient, but not always those of about 10%.", "Where the asymmetry is near 1, Vzz's sign and axis say little.", "The remaining notes are on the crystal's structure and ground state.", "Its volume ends 6% smaller than in the measured structure from which it began. The calculation leaves out thermal and zero-point expansion.", "In our tests on crystals of molecules, so narrow a gap in r²SCAN+rVV10 was typically 25 to 40% narrower than HSE06's, which may itself be too narrow."]}, "run_times": {"this_property": ["r²SCAN+rVV10 single point with electric field gradients (38 atoms, 120 k-points): 37 s on 16 vCPUs (Intel Xeon).", "r²SCAN+rVV10 single point (38 atoms, 120 k-points): 52 s on 16 vCPUs (Intel Xeon).", "Together these used 24 vCPU-minutes."]}}